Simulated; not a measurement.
{"formula": "ZrPdZn4", "space_group": "P6/mmm", "property": "orbital make-up of the electronic states", "method": {"name": "r²SCAN, with Löwdin's projections of the states", "program": "our DFT code", "known_error": "In our tests on 61 crystals, our DFT code and VASP agreed within 0.05 eV on a centre and 1 point on a share nine times in ten, but another choice of orbitals often changes a share by 10 to 60% of itself, and typically moves a centre by 0.1 eV, or by 0.3 for an early metal's d and 0.7 for a metal's p."}, "notes": ["Our DFT code projects the states on free atoms' orbitals, made orthogonal by Löwdin's method, and our own script averages over energy, so counts and shares are approximate.", "A shell's centre is the mean energy of the middle 80% of its filled states, over all its element's atoms, and its marks are the means around their 10% and 90% points. Its count includes its share of the bonds, so a formally empty shell has one too.", "In our tests against measurement (in arXiv:1505.05245 and arXiv:2007.11150), r²SCAN put the d states of Zn and Cd 1.6 to 3.2 eV too high.", "Energies are from the Fermi level, and states are counted down to −12 eV, or −17 for Zr 4d and Zn 3d. A shell may have gaps between its marks, so its centre is a mean and needn't be a level. Weight in a distant band can pull a mark far out, and the centre too.", "Densities of states are of both spins, and are converged to about 5%, except beside narrow peaks and in dips. Those at the Fermi level are averaged over about 0.1 eV, so beside a steep edge they take in its tail.", "The rest of the states lies in shells that aren't named, such as most elements' outer s, or in no orbital, as between the atoms. Most metals' empty p shells aren't projected on, so their neighbours' counts and shares take in part of that weight."], "structure": {"cell": {"a": 4.27, "c": 5.855}, "sites": [["Zr", "1a", 0, 0, 0], ["Pd", "1b", 0, 0, 0.5], ["Zn", "4h", "1/3", "2/3", 0.269]], "relaxed_in": "r²SCAN", "starting_structure": "a calculated one from the Alexandria database"}, "values": {"filled_shells": {"Zr 4d": {"electrons_per_atom": 3.7, "centre_eV": -2.04, "lower_mark_eV": -6.0, "upper_mark_eV": -0.4}, "Pd 4d": {"electrons_per_atom": 9.5, "centre_eV": -3.35, "lower_mark_eV": -5.1, "upper_mark_eV": -1.9}, "Zn 3d": {"electrons_per_atom": 10.0, "centre_eV": -7.56, "lower_mark_eV": -8.1, "upper_mark_eV": -7.0}}, "states_at_the_fermi_level_per_eV_per_atom": 0.27, "mean_states_per_eV_per_atom_in_ranges_from_the_fermi_level": {"−1.5 to 0 eV": 0.45, "−0.3 to 0 eV": 0.27, "0 to 0.3 eV": 0.35, "0 to 1.5 eV": 0.39}, "shares_at_the_fermi_level_percent": {"Zr 4d": 48, "Pd 4d": 11, "Zn 3d": 2, "the rest": 39}, "states_at_the_fermi_level_per_eV_per_atom_of_its_element": {"Zr 4d": 0.77, "Pd 4d": 0.18, "Zn 3d": 0.007}}, "ground_state": {"method": "r²SCAN", "program": "our DFT code", "energy_above_hull_meV_per_atom": 26, "magnetic_order": "none"}, "notes_on_the_results": {"notes": ["Within 1.5 eV of the Fermi level the density of states, per eV and atom and averaged over about 0.1 eV, is highest (0.67) at −0.60 eV. It stays above half of that from −2.58 to −0.23 eV, which reaches beyond those 1.5 eV. Within 1.5 eV of the Fermi level it is lowest (0.23) at −0.10 eV."]}, "run_times": {"this_property": ["Our DFT code, r²SCAN single point with density of states (6 atoms, 600 k-points, 3,564-point k-mesh for the density of states): 19 s on 4 vCPUs (AMD EPYC)."]}}